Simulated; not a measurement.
{"formula": "Na4Y3BiTe8", "space_group": "R-3m", "property": "electric field gradients and quadrupole couplings", "method": {"name": "r²SCAN+rVV10", "program": "dft", "known_error": "In our tests on 74 crystals, 83 quadrupole couplings of various elements lay typically 10% from the measured ones, and within 25% four times in five, though small ones can be far off."}, "notes": ["The gradients are for atoms at rest. Vzz is the tensor's principal value of largest size. A coupling is the size of eQVzz/h, for the isotope's tabulated quadrupole moment Q (Stone, IAEA, INDC(NDS)-0833, 2021, and for Bi arXiv:2503.19488). A site's number counts its element's sites in the structure's order. The gradients are calculated with harder PAW data than usual, which can change the gradients at elements other than Bi by about a tenth.", "Spin–orbit coupling is left out, which can move the gradients at and beside Bi and Te. In our tests it moved some heavy elements' by next to nothing, and Bi's in Bi₂Se₃ by over half.", "The remaining notes are on the crystal's structure and ground state.", "Without spin–orbit coupling, the gap in r²SCAN+rVV10 of a compound of Pb, Bi or Po can be far wider than the real one, as it is in PbTe and Bi₂Te₃.", "With spin–orbit coupling a gap in r²SCAN+rVV10 is usually too narrow, so it needn't be nearer the real one than the gap without."], "structure": {"cell": {"a": 8.84, "c": 22.301}, "sites": [["Na", "3a", 0, 0, 0], ["Na", "9e", 0.5, 0, 0], ["Y", "9d", 0.5, 0, 0.5], ["Bi", "3b", 0, 0, 0.5], ["Te", "6c", 0, 0, 0.2449], ["Te", "18h", 0.165, 0.835, 0.0876]], "relaxed_in": "r²SCAN+rVV10", "starting_structure": "a calculated one from the Alexandria database"}, "values": {"sites": {"Na1": {"Vzz_1e21_V_per_m2": -0.055, "asymmetry": 0.0, "isotope": "23Na", "quadrupole_coupling_size_MHz": 0.139, "highest_NQR_line_MHz": 0.069}, "Na2": {"Vzz_1e21_V_per_m2": -0.051, "asymmetry": 0.05, "isotope": "23Na", "quadrupole_coupling_size_MHz": 0.127, "highest_NQR_line_MHz": 0.064}, "Y": {"Vzz_1e21_V_per_m2": 0.084, "asymmetry": 0.02}, "Bi": {"Vzz_1e21_V_per_m2": -6.39, "asymmetry": 0.0, "Vzz_axis": "along c", "isotope": "209Bi", "quadrupole_coupling_size_MHz": 65.2, "highest_NQR_line_MHz": 10.9}, "Te1": {"Vzz_1e21_V_per_m2": -0.87, "asymmetry": 0.0}, "Te2": {"Vzz_1e21_V_per_m2": 20.5, "asymmetry": 0.04}}}, "ground_state": {"method": "r²SCAN+rVV10", "program": "dft", "energy_above_hull_meV_per_atom": 4, "magnetic_order": "none"}, "notes_on_the_results": {"notes": ["By Löwdin's projections, Bi's p orbital along the axis of Vzz holds 0.84 electrons, and the two across it 0.80 each on average. These counts move charge from anions to cations, so they compare only between sites with like neighbours, and to about 0.03 electron. In our tests an imbalance of under 0.2 electron followed the gradient poorly."]}, "run_times": {"this_property": ["r²SCAN+rVV10 single point with electric field gradients (16 atoms, 108 k-points, 800 eV cutoff): 42 s on 16 vCPUs (Intel Xeon).", "r²SCAN+rVV10 single point (16 atoms, 108 k-points): 16 s on 16 vCPUs (Intel Xeon).", "Together these used 15 vCPU-minutes."]}}